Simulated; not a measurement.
{"material": "Al0.75Sc0.25N with Zn on 4.17% of the cation sites and Si on 4.17% of the cation sites, stress-free", "series": ["Wurtzites with 2 Zn on cation sites and 2 Si on cation sites, in a cell of 48 formula units, stress-free: the host changes", "Al0.75Sc0.25N with 2 X on cation sites and 2 Si on cation sites, in a cell of 48 formula units, stress-free: the element X changes", "Al0.75Sc0.25N with 2 Zn on cation sites and 2 X on cation sites, in a cell of 48 formula units, stress-free: the element X changes", "Al0.75Sc0.25N with n Zn on cation sites and n Si on cation sites, in a cell of 48 formula units, stress-free: the number n changes"], "method": "Plane-wave PAW DFT in our DFT code, with static nuclei, in a neutral periodic cell of 48 formula units, Al32Sc12Si2Zn2N48. Structures were searched with the learned potential PET-MAD, which also proposed the steps, and relaxed on r²SCAN+rVV10's forces at the k-point (¼, ¼, ¼). Values in r²SCAN, PBEsol and LDA are each relaxed again in that functional, on its own lattice, and HSE06's are single points on the r²SCAN+rVV10 structures. Energies, gaps and charges are taken on four k-points that include Γ, after a search for lower electronic states, which also tries spin in the main method, and in the others if the gap is narrow. A gap is between the last filled and the first empty level there, a defect's included. The smooth cutoff is centred at 570 eV, or 510 eV in HSE06. The cell's size and c/a are free, and it keeps its hexagonal shape. The cations are in one fixed quasi-random arrangement. Coordinations are Hoppe's effective ones, with their weighted bond lengths. The dopants' and vacancies' sites aren't searched again in the reversed state, so it can differ in energy. Uniform reversal is a climbing elastic band on which the columns of atoms along c are held in step. The atoms are otherwise free. A barrier is its top over the starting state. That top wasn't tested for a second unstable direction, so a lower way may lie beside it. The polarisation is half the charge that a reversal moves along c, by Berry phases. Those phases, and the images' and the reversed state's energies, are at (¼, ¼, ¼). The steepest slope is the field along c at which the band's own path would run downhill throughout. Nothing is relaxed in a field, so it only estimates the intrinsic coercive field. Real films switch by nuclei and moving walls, at lower fields. The free path holds no atoms, and its barrier depends on the cell's size. It was searched with PET-MAD, on which its way between the saddles rests. The other methods have only the saddle that is highest in the main one.", "known_errors": ["The checks against measurements give mean differences, for r²SCAN+rVV10 unless another method is named. Our marks were set beforehand. A value's is in brackets, and changes between compositions or stresses have to be within 50% of their size, with 80% going the right way.", "The polarisation, against the remanent one of AlScN, AlBN, AlYN, AlGdN, GaScN and ZnMgO films: 7% off on 15 values (mark 10%); the changes are 37% off; 6 of 6 go the right way. This met our marks.", "The steepest slope of a uniform reversal's energy against its polarisation, in stress-free cells, against alloy films' coercive fields: 4.0 times as large on 9 values (mark 50%). This missed our marks. In clamped AlScN it's 6 times. Films switch by nuclei and moving walls.", "That slope's relative changes, against those of coercive fields: the changes are 39% off; 12 of 14 go the right way. This met our marks.", "Barriers have no measured values. Other dopants weren't checked, nor the effects of vacancies.", "VASP's r²SCAN+rVV10 differs by 1% on 6 barriers (of 228 meV per formula unit on average).", "In undoped crystals, on 24 barriers (of 409 meV per formula unit on average), the differences from the RPA are 3% for r²SCAN+rVV10, 4% for r²SCAN, 8% for PBEsol, 4% for LDA and 2% for HSE06.", "The free path is searched twice, the second time harder, and the lower sound one is kept. ", "Our DFT code warns that the Berry phases' mesh is coarse, but 2×2×4 k-points changed 7 polarisations by 0.2% at most.", "Another quasi-random arrangement of the dopants changed 12 uniform barriers by 4% on average, and 19 meV per formula unit at most."], "starting_state": {"r²SCAN+rVV10": {"a_A": 3.217, "c_A": 5.005, "c_over_a": 1.555, "mean_u": 0.3903, "least_and_most_buckling_of_a_column_A": [0.34, 0.67], "volume_per_cation_site_A3": 22.43, "by_element": {"Al": {"coordination": 4.0, "bond_A": 1.898, "bader_charge_e": 2.5}, "Si": {"coordination": 4.0, "bond_A": 1.779, "bader_charge_e": 3.14}, "Sc": {"coordination": 4.0, "bond_A": 2.073, "bader_charge_e": 1.89}, "Zn": {"coordination": 3.9, "bond_A": 2.039, "bader_charge_e": 1.08}, "N": {"coordination": 3.7, "bond_A": 1.922, "bader_charge_e": -2.31}}}, "gap_eV": {"r²SCAN+rVV10": 3.31, "HSE06": 4.23}}, "uniform_reversal": {"by the layered hexagonal structure": {"motion": "Each buckled layer flattens, and buckles the other way.", "barrier_meV_per_formula_unit": {"r²SCAN+rVV10": 133.0, "r²SCAN": 142.9, "PBEsol": 98.6, "LDA": 92.7, "HSE06": 131.5}, "polarisation_uC_per_cm2": {"r²SCAN+rVV10": 117.5, "r²SCAN": 117.8, "PBEsol": 116.3, "LDA": 117.4}, "steepest_slope_as_a_field_there_and_back_MV_per_cm": {"r²SCAN+rVV10": [18.0, 17.8], "r²SCAN": [19.2, 18.9], "PBEsol": [14.0, 14.0], "LDA": [13.7, 13.7]}, "reversed_state's_energy_meV_per_formula_unit": {"r²SCAN+rVV10": 6.2, "r²SCAN": 6.2, "PBEsol": 5.0, "LDA": 5.0}, "r²SCAN+rVV10": {"anions'_mean_travel_against_the_cations_A": 1.093, "effective_charge_of_an_anion_over_that_travel_e": -3.01, "images": {"charge_switched_uC_per_cm2": [0.0, 7.7, 19.1, 35.9, 59.8, 92.1, 120.2, 147.1, 178.0, 200.6, 216.4, 227.2, 235.0], "energy_meV_per_formula_unit": [0.0, 8.9, 35.7, 76.1, 115.1, 130.4, 129.3, 132.6, 116.3, 77.9, 39.7, 14.9, 6.2], "largest_force_left_eV_per_A": 0.05}}, "top": {"r²SCAN+rVV10": {"a_A": 3.373, "c_A": 4.333, "c_over_a": 1.285, "mean_u": 0.5248, "least_and_most_buckling_of_a_column_A": [-0.13, -0.06], "volume_per_cation_site_A3": 21.34, "by_element": {"Al": {"coordination": 4.3, "bond_A": 1.947, "bader_charge_e": 2.51}, "Si": {"coordination": 4.0, "bond_A": 1.816, "bader_charge_e": 3.13}, "Sc": {"coordination": 4.7, "bond_A": 2.104, "bader_charge_e": 1.88}, "Zn": {"coordination": 4.1, "bond_A": 2.053, "bader_charge_e": 1.11}, "N": {"coordination": 4.2, "bond_A": 1.973, "bader_charge_e": -2.32}}}, "gap_eV": {"r²SCAN+rVV10": 2.36, "HSE06": 3.21}}}}, "lowest_free_path_found": {"search": "PET-MAD relaxed 10 paths, towards 1 reversed state. The one that was kept, by its r²SCAN+rVV10 top, began as the route by the layered hexagonal structure, taken by single columns. It has 21 high summits in PET-MAD, of which r²SCAN+rVV10 refined 1.", "barrier_meV_per_formula_unit": {"r²SCAN+rVV10": 77.2, "r²SCAN": 75.2, "PBEsol": 71.9, "LDA": 73.7, "HSE06": 74.0}, "r²SCAN+rVV10": {"barrier_eV_per_cell": 3.71, "barrier_over_the_lowest_uniform_one": 0.58, "columns_at_the_top": {"under a fifth of the way": 7, "on their way": 1, "over four fifths of the way": 16}}, "top": {"r²SCAN+rVV10": {"a_A": 3.245, "c_A": 4.971, "c_over_a": 1.532, "mean_u": 0.5413, "least_and_most_buckling_of_a_column_A": [-0.66, 0.59], "volume_per_cation_site_A3": 22.66, "by_element": {"Al": {"coordination": 3.9, "bond_A": 1.897, "bader_charge_e": 2.5}, "Si": {"coordination": 4.0, "bond_A": 1.771, "bader_charge_e": 3.15}, "Sc": {"coordination": 4.0, "bond_A": 2.078, "bader_charge_e": 1.89}, "Zn": {"coordination": 3.8, "bond_A": 2.023, "bader_charge_e": 1.08}, "N": {"coordination": 3.7, "bond_A": 1.92, "bader_charge_e": -2.31}}}, "gap_eV": {"r²SCAN+rVV10": 2.81, "HSE06": 3.68}}}, "changes": {"from": "AlN with Sc on 25% of the cation sites, stress-free", "the barrier to uniform reversal by the layered hexagonal structure, in meV per formula unit": {"r²SCAN+rVV10": 15.6, "r²SCAN": 16.1, "PBEsol": 13.2, "LDA": 12.9, "HSE06": 16.2, "methods_agree_on_the_sign": "yes"}, "the barrier on the lowest free path found, in meV per formula unit": {"r²SCAN+rVV10": 2.0, "r²SCAN": 2.0, "PBEsol": 0.5, "LDA": 0.3, "HSE06": 1.7, "methods_agree_on_the_sign": "too close to tell"}, "the polarisation that reverses by the layered hexagonal structure, in μC/cm²": {"r²SCAN+rVV10": 0.6, "r²SCAN": 0.5, "PBEsol": 0.7, "LDA": 0.8, "methods_agree_on_the_sign": "yes"}}, "r²SCAN+rVV10_structure_at_the_top_by_the_layered_hexagonal_structure": {"cell_A": [[10.118, 0.0, 0.0], [0.0, 11.683, 0.0], [0.0, 0.0, 8.665]], "fractional_positions": {"Al": "0.9971 0.0045 0.9632; 0.1568 0.2541 0.9734; 0.9975 0.1637 0.2148; 0.1630 0.4125 0.2147; 0.9966 0.0029 0.4677; 0.1571 0.2502 0.4586; 0.9963 0.1700 0.7158; 0.9974 0.4967 0.9731; 0.1595 0.9220 0.2198; 0.9977 0.5020 0.4559; 0.1566 0.7511 0.4620; 0.9947 0.6662 0.7183; 0.1585 0.9183 0.7118; 0.3289 0.1709 0.2165; 0.4986 0.4148 0.2144; 0.5052 0.2504 0.4633; 0.3256 0.4954 0.9667; 0.5055 0.7462 0.9579; 0.5037 0.9182 0.2176; 0.5075 0.7515 0.4731; 0.5072 0.9156 0.7141; 0.8382 0.2497 0.9643; 0.6719 0.1624 0.2232; 0.6725 0.9983 0.4649; 0.8357 0.2472 0.4667; 0.6726 0.1650 0.7097; 0.8357 0.7510 0.9606; 0.8405 0.9180 0.2225; 0.6712 0.4999 0.4704; 0.8388 0.7512 0.4689; 0.6790 0.6704 0.7134; 0.8380 0.9180 0.7084", "Si": "0.1517 0.4126 0.7143; 0.8405 0.4147 0.7104", "Sc": "0.1547 0.7512 0.9740; 0.3300 0.9983 0.9691; 0.5060 0.2501 0.9777; 0.3337 0.9982 0.4672; 0.3281 0.1742 0.7179; 0.5099 0.4192 0.7267; 0.3354 0.6676 0.2198; 0.3286 0.4916 0.4684; 0.3283 0.6703 0.7172; 0.6757 0.9951 0.9692; 0.8306 0.4120 0.2161; 0.6715 0.6690 0.2165", "Zn": "0.9975 0.6671 0.2089; 0.6733 0.5041 0.9670", "N": "0.9994 0.0052 0.2321; 0.1589 0.2494 0.2266; 0.9994 0.1659 0.4831; 0.1472 0.4089 0.4864; 0.9982 0.0066 0.7263; 0.1480 0.2640 0.7329; 0.9973 0.1676 0.9750; 0.1599 0.4166 0.9738; 0.0087 0.4968 0.2275; 0.1632 0.7613 0.2323; 0.9994 0.6609 0.4954; 0.1522 0.9145 0.4782; 0.9981 0.4866 0.7284; 0.1532 0.7578 0.7253; 0.9841 0.6549 0.9559; 0.1520 0.9251 0.9817; 0.3338 0.0034 0.2275; 0.5029 0.2465 0.2341; 0.3288 0.1821 0.4729; 0.5104 0.4119 0.4817; 0.3323 0.9920 0.7248; 0.5137 0.2441 0.7274; 0.3190 0.1768 0.9845; 0.4933 0.4245 0.9806; 0.3282 0.4831 0.2262; 0.5023 0.7615 0.2366; 0.3321 0.6736 0.4775; 0.5138 0.9142 0.4822; 0.3047 0.4855 0.7315; 0.5132 0.7518 0.7224; 0.3417 0.6600 0.9745; 0.5016 0.9049 0.9780; 0.6698 0.9991 0.2344; 0.8355 0.2373 0.2359; 0.6698 0.1649 0.4775; 0.8386 0.4135 0.4879; 0.6733 0.0013 0.7218; 0.8336 0.2585 0.7211; 0.6843 0.1692 0.9833; 0.8426 0.4087 0.9660; 0.6552 0.4932 0.2454; 0.8399 0.7610 0.2369; 0.6716 0.6662 0.4860; 0.8367 0.9192 0.4783; 0.6976 0.5015 0.7148; 0.8365 0.7566 0.7205; 0.6717 0.6762 0.9684; 0.8500 0.9103 0.9802"}}, "run_times": ["one route's r²SCAN+rVV10 relaxations and elastic bands in our DFT code, with starts and steps from PET-MAD (96 atoms): 869 s on 8 vCPUs (AMD EPYC 9755).", "a search for paths with PET-MAD, and its r²SCAN+rVV10 saddles in our DFT code, 2 runs (96 atoms): 1,789 to 6,704 s each on 16 vCPUs (AMD EPYC 9755, Intel Xeon 6975P-C).", "r²SCAN+rVV10 single points in our DFT code, with a search for lower electronic states and Bader charges (96 atoms): 711 s on 8 vCPUs (AMD EPYC 9755).", "the phases, bands and saddle relaxed again in r²SCAN, in our DFT code, with steps from PET-MAD (96 atoms): 511 s on 8 vCPUs (AMD EPYC 9755).", "r²SCAN single points in our DFT code, with a search for lower electronic states (96 atoms): 342 s on 8 vCPUs (AMD EPYC 9755).", "the phases, bands and saddle relaxed again in PBEsol, in our DFT code, with steps from PET-MAD (96 atoms): 475 s on 8 vCPUs (AMD EPYC 9755).", "PBEsol single points in our DFT code, with a search for lower electronic states (96 atoms): 67 s on 8 vCPUs (AMD EPYC 9755).", "the phases, bands and saddle relaxed again in LDA, in our DFT code, with steps from PET-MAD (96 atoms): 477 s on 8 vCPUs (AMD EPYC 9755).", "LDA single points in our DFT code, with a search for lower electronic states (96 atoms): 84 s on 8 vCPUs (AMD EPYC 9755).", "HSE06 single points in our DFT code, with a search for lower electronic states (96 atoms): 37 s on one H100.", "r²SCAN+rVV10 single points in our DFT code, with a search for lower electronic states and Berry phases (96 atoms): 446 s on 8 vCPUs (AMD EPYC 9755).", "r²SCAN single points in our DFT code, with a search for lower electronic states and Berry phases (96 atoms): 428 s on 8 vCPUs (AMD EPYC 9755).", "PBEsol single points in our DFT code, with a search for lower electronic states and Berry phases (96 atoms): 104 s on 8 vCPUs (AMD EPYC 9755).", "LDA single points in our DFT code, with a search for lower electronic states and Berry phases (96 atoms): 110 s on 8 vCPUs (AMD EPYC 9755)."]}